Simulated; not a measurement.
{"formula": "CdGeP2", "space_group": "I-42d", "property": "core-level binding energy in X-ray photoemission", "of": {"line": "P 2p3/2"}, "method": {"name": "HSE06 without the valence electrons' spin–orbit coupling, with a core electron taken out of one atom in a supercell of 64 atoms, and the valence electrons relaxed (ΔSCF)", "program": "dft", "known_error": "In our tests without moments, this calculation in HSE06 missed 25 measured lines of B to Ti by 0.45 eV on average, mostly on the low side."}, "notes": ["The hole leaves the supercell charged. The DFT code adds 0.17 eV for its periodic images, with the electrons' permittivity of 10.8 to 10.9 that it gives in r²SCAN.", "Counted from the valence band's top, an energy tells as much of that top as of the atom's charge, and a spectrum that is counted from the Fermi level would lie higher.", "The energies are the calculation's own, with no measured line to set their scale. In the supercell, the DFT code's search for a lower state of the electrons was off. Satellites, vibrations and surfaces are left out.", "The remaining notes are on the crystal's structure and ground state.", "The gap in r²SCAN is typically 20 to 30% too narrow, by our tests."], "values": {"binding_energy_from_the_valence_band_top_eV": 128.14, "counted_from": "the valence band's top"}, "structure": {"cell": {"a": 5.76, "c": 10.828}, "sites": [["Cd", "4a", 0, 0, 0], ["Ge", "4b", 0, 0, 0.5], ["P", "8d", 0.2834, 0.25, 0.125]], "relaxed_in": "r²SCAN", "starting_structure": "a measured one from the Crystallography Open Database"}, "ground_state": {"method": "r²SCAN", "program": "dft", "energy_above_hull_meV_per_atom": 0, "magnetic_order": "none"}, "notes_on_the_results": {"notes": ["The same calculation in plain r²SCAN gives 130.21 eV. Part of that difference is the core's own, and alike in all of the element's crystals."]}, "run_times": {"this_property": ["HSE06 single point (8 atoms, 72 k-points): 19 s on 16 vCPUs (AMD EPYC).", "r²SCAN DFPT permittivity and Born charges with their ground state (8 atoms, 5×5×5 k-mesh, 8×8×8 non-uniform k-mesh for the field's response in a reduced basis): 91 s on 16 vCPUs (AMD EPYC).", "pydefect, image-charge correction: 4 s on 4 vCPUs (AMD EPYC).", "HSE06 ΔSCF core-level binding energy from a ground state and a spin-polarised core-hole run (64 atoms, 9 k-points): 58 min on 32 vCPUs (Intel Xeon).", "r²SCAN single point (8 atoms, 72 k-points): 8 s on 4 vCPUs (AMD EPYC).", "r²SCAN ΔSCF core-level binding energy from a ground state and a spin-polarised core-hole run (64 atoms, 9 k-points): 83 s on 16 vCPUs (AMD EPYC).", "Together these used 32 vCPU-hours."]}}